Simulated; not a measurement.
{"formula": "Cs2HgF4", "space_group": "I4/mmm", "property": "Seebeck coefficient against doping and temperature", "of": {"carriers": "electrons"}, "method": {"name": "Boltzmann equation at a constant relaxation time, on HSE06's bands with spin–orbit coupling, as our own script fitted them to its levels and r²SCAN's", "program": "The DFT code and BoltzTraP2 26.3.1", "known_error": "In our only tests with gaps over 1 eV in r²SCAN, on three oxides and TiCoSb, whose gaps reach 2.2 eV, it fell short of all 14 measured coefficients, typically by a third."}, "notes": ["BoltzTraP2 interpolated the bands from 195 k-points that symmetry leaves distinct, and misses further points near the edges by about 1 meV.", "Each mass is that of one parabolic band with as many electrons and the same conductivity or Seebeck coefficient.", "The values without an axis are for grains of all orientations side by side.", "While one sign of carrier conducts, the coefficient depends on how the relaxation time changes with energy, and not on its length. The second set of values has scattering in proportion to the density of states, which in doped crystals missed measurements by more, nearly always falling short, and sometimes had the wrong sign.", "The highest power factor is sought among the dopings of 10¹⁷ to 10²¹ per cm³ that give the coefficient the carriers' own sign, and leave the Fermi level within 0.5 eV of the gap.", "Doping only moves the Fermi level in the static crystal's bands, which is crude at 10²¹ per cm³. Phonon drag and polarons are left out, and whether the crystal can be so doped or so heated isn't calculated.", "The remaining notes are on the crystal's structure and ground state.", "The gap of a halide in r²SCAN is typically 25 to 35% too narrow, by our tests.", "With spin–orbit coupling a gap in r²SCAN is usually too narrow, so it needn't be nearer the real one than the gap without."], "caution": "Some of these results are doubtful; see the notes after them.", "structure": {"cell": {"a": 4.646, "c": 14.506}, "sites": [["Cs", "4e", 0, 0, 0.3569], ["Hg", "2a", 0, 0, 0], ["F", "4c", 0, 0.5, 0], ["F", "4e", 0, 0, 0.1545]], "relaxed_in": "r²SCAN", "starting_structure": "a calculated one from the Materials Project"}, "values": {"net_doping_per_cm3": [1e+18, 1e+19, 1e+20, 1e+21], "seebeck_coefficient_microvolt_per_K": {"300 K": [-424, -232, -80, null], "600 K": [-516, -320, -142, -41], "900 K": [-571, -374, -188, -60]}, "seebeck_coefficient_with_scattering_by_density_of_states_microvolt_per_K": {"300 K": [-373, -186, -50, null], "600 K": [-463, -268, -97, -29], "900 K": [-514, -318, -135, -40]}, "seebeck_coefficient_by_axis_microvolt_per_K": {"a": {"300 K": [-426, -234, -82, null], "600 K": [-520, -324, -147, -47], "900 K": [-579, -382, -196, -67]}, "c": {"300 K": [-419, -227, -73, null], "600 K": [-503, -307, -126, 5], "900 K": [-548, -351, -160, -1]}}, "conductivity_over_relaxation_time_1e18_per_ohm_m_s": {"300 K": [0.048, 0.47, 4.5, null], "600 K": [0.046, 0.46, 4.4, 34], "900 K": [0.044, 0.43, 4.2, 33]}, "conductivity_over_relaxation_time_by_axis_1e18_per_ohm_m_s": {"a": {"300 K": [0.051, 0.51, 5.0, null], "600 K": [0.05, 0.5, 5.0, 45], "900 K": [0.049, 0.49, 4.9, 45]}, "c": {"300 K": [0.04, 0.4, 3.5, null], "600 K": [0.036, 0.36, 3.2, 11], "900 K": [0.032, 0.32, 2.9, 11]}}, "fermi_level_above_the_conduction_band_bottom_eV": {"300 K": [-0.06, 0.0, 0.13, null], "600 K": [-0.18, -0.06, 0.11, 0.5], "900 K": [-0.32, -0.14, 0.08, 0.49]}, "conductivity_mass_in_electron_masses": {"300 K": [0.59, 0.6, 0.62, null], "600 K": [0.62, 0.62, 0.64, 0.84], "900 K": [0.65, 0.65, 0.67, 0.85]}, "seebeck_mass_in_electron_masses": {"300 K": [0.58, 0.58, 0.6, null], "600 K": [0.59, 0.59, 0.61, 0.69], "900 K": [0.61, 0.61, 0.62, 0.67]}, "highest_power_factor_over_relaxation_time_1e10_W_per_m_K2_s": {"300 K": 3.2, "600 K": 8.8, "900 K": 16}, "doping_at_that_power_factor_per_cm3": {"300 K": 4e+19, "600 K": 1e+20, "900 K": 2e+20}, "seebeck_coefficient_at_that_power_factor_microvolt_per_K": {"300 K": -131, "600 K": -132, "900 K": -131}, "gap_of_these_bands_eV": 3.68}, "ground_state": {"method": "r²SCAN", "program": "dft", "energy_above_hull_meV_per_atom": 0, "magnetic_order": "none"}, "notes_on_the_results": {"notes": ["The bands are r²SCAN's, corrected by a fit to HSE06's own levels at 56 k-points. Near the edges the fit misses a point that is left out of it by about 1 meV, on average.", "The bands have a gap of 3.68 eV, against a gap of 2.48 eV in r²SCAN with spin–orbit coupling.", "Within 0.3 eV of their bottom, the conduction bands have minima at Γ (one valley).", "A null Seebeck coefficient at one doping is where the Fermi level would lie over 0.5 eV beyond the gap, which wasn't calculated."]}, "run_times": {"this_property": ["r²SCAN+SOC single point with band energies, 3 runs (7 atoms, 75 k-points): from 6 s (bands at 30 k-points) to 14 s (bands at 52 k-points) on 16 vCPUs (AMD EPYC), summing to 32 s.", "r²SCAN+SOC single point with band energies, 2 runs (7 atoms, 75 k-points): 11 s (bands at 8 k-points) and 20 s (bands at 17 k-points) on 4 vCPUs.", "Gaussian-process model of a hybrid's correction to the bands, 3 runs: 1 s each on 4 vCPUs (Intel Xeon), summing to 3 s.", "HSE06+SOC single point with band energies, 2 runs (7 atoms, 32 k-points, light settings): 47 s (bands at 20 k-points) and 53 s (bands at 28 k-points) on 16 vCPUs (AMD EPYC).", "BoltzTraP2, band interpolation and Boltzmann transport (7 atoms, 3 bands, 195 irreducible k-points): 4 s on 4 vCPUs (Intel Xeon).", "BoltzTraP2, band interpolation and search for valleys (7 atoms, 3 bands, 195 irreducible k-points): 2 s on 4 vCPUs (Intel Xeon).", "Together these used 38 vCPU-minutes."]}}